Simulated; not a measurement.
{"formula": "YZnGa", "space_group": "P6_3mc", "property": "relaxed structure and formation energy", "method": {"name": "r²SCAN", "program": "dft", "known_error": "On alloys and other crystals with few anions or none in our tests, it missed measured formation enthalpies by 0.05 eV per atom and volumes by 1.5% on average. Its competing phases and elements may have used any of our builds. Put on one zero, their energies agreed within 0.13 meV per atom in nine of ten, but about one magnetic run in fifty ended in another state."}, "notes": ["A learned potential took the relaxation's first steps, and DFT finished it. No distortion of lower symmetry was looked for, except any that an order of spins or orbitals brings, so the crystal may be unstable against one.", "The hull is built from a list of measured and predicted phases of these elements, in the same method. Most of those were relaxed by a learned potential and then loosely by DFT, which in a few left the potential's cell as it was.", "In our tests the cohesive energies of 22 transition metals missed by 0.4 eV per atom on average, and a compound carries its elements' errors in proportion.", "The states at the Fermi level are averaged over about 0.1 eV.", "The formation energy is relative to hcp Y (ferromagnetic in r²SCAN, unlike the real metal; the moments lower that metal by about 40 meV per Y atom), hcp Zn and α-Ga."], "values": {"formation_energy_eV_per_atom": -0.677, "energy_above_hull_meV_per_atom": 0, "cohesive_energy_eV_per_atom": 3.49, "band_gap_eV": 0.0, "states_at_fermi_level_per_eV_per_atom": 0.12, "unenhanced_sommerfeld_coefficient_mJ_per_K2_per_mol_of_atoms": 0.29, "density_g_per_cm3": 6.22, "volume_Å3_per_atom": 19.95, "magnetic_order": "none", "dimensions_of_bonding": 3, "is_polar": true, "nearest_neighbours_Å": {"Zn–Ga": 2.58, "Y–Zn": 2.96}, "neighbours": {"Y": "6 Zn (3 at 2.96 and 3 at 3.26 Å), 6 Ga (3 at 2.97 and 3 at 3.25 Å) and 2 Y at 3.60 Å", "Zn": "4 Ga (3 at 2.58 and 1 at 3.10 Å) and 6 Y (3 at 2.96 and 3 at 3.26 Å)", "Ga": "4 Zn (3 at 2.58 and 1 at 3.10 Å) and 6 Y (3 at 2.97 and 3 at 3.25 Å)"}, "lowest_mixture_of_other_formulas": [{"formula": "Y3Zn2Ga4", "space_group": "C2/m", "share_of_atoms": 0.5, "formation_energy_eV_per_atom": -0.684, "structure_is_from": "Alexandria"}, {"formula": "Y3Zn4Ga2", "space_group": "C2/m", "share_of_atoms": 0.5, "formation_energy_eV_per_atom": -0.582, "structure_is_from": "Alexandria"}], "energy_above_that_mixture_meV_per_atom": -44}, "structure": {"cell": {"a": 4.38, "c": 7.204}, "sites": [["Y", "2a", 0, 0, 0], ["Zn", "2b", "1/3", "2/3", 0.2136], ["Ga", "2b", "1/3", "2/3", 0.7827]], "relaxed_in": "r²SCAN", "before_relaxation": {"source": "a calculated one from the Alexandria database", "space_group": "P6_3mc", "cell": {"a": 4.426, "c": 7.185}, "sites": [["Y", "2a", 0, 0, 0], ["Zn", "2b", "1/3", "2/3", 0.2158], ["Ga", "2b", "1/3", "2/3", 0.7812]]}}, "notes_on_the_results": {"notes": ["Another structure of this formula, one from the Materials Project in space group P6_3/mmc, lies 24 meV per atom above the crystal.", "The relaxed crystal is itself among the listed phases, one built by analogy with a form of ErZnGa.", "No lower state came from starting with parallel spins.", "Its electrons could fill whole bands, but these overlap the next by at least 0.97 eV."]}, "run_times": {"relaxation_and_ground_state": ["The learned potential PET-MAD, first guess at the structure, which DFT may not use (6 atoms): 9 s on 4 vCPUs (AMD EPYC).", "r²SCAN single point, 5 runs (6 atoms): from 8 s (320 k-points, light settings) to 16 s (320 k-points, spin-polarised, light settings) on 4 vCPUs (Intel Xeon), summing to 66 s.", "r²SCAN relaxation (6 atoms, 405 k-points, 6 steps): 21 s on 4 vCPUs (Intel Xeon).", "r²SCAN single point with band energies (6 atoms, 486 k-points, bands at 155 k-points): 25 s on 4 vCPUs (Intel Xeon).", "Together these used 8.1 vCPU-minutes."]}}